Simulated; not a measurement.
{"formula": "TlAg2CrCl8", "space_group": "P2/m", "property": "electric field gradients and quadrupole couplings", "method": {"name": "r²SCAN+U+rVV10 (U = 1 eV on Cr)", "program": "dft", "known_error": "In our tests on 74 crystals, none a known magnet or with a U, 83 quadrupole couplings lay typically 10% from the measured ones, but small ones can be far off, and in four salts with nearly degenerate d orbitals Fe's Mössbauer splittings were mostly 1.6 to 3 times too large."}, "notes": ["The gradients are for atoms at rest. Vzz is the tensor's principal value of largest size. A coupling is the size of eQVzz/h, for the isotope's tabulated quadrupole moment Q (Stone, IAEA, INDC(NDS)-0833, 2021). A site's number counts its element's sites in the structure's order.", "Spin–orbit coupling is left out, which can move the gradients at and beside Tl. In our tests it moved some heavy elements' by next to nothing, and Bi's in Bi₂Se₃ by over half.", "We haven't compared a gradient at Tl with measurement, so the known error doesn't cover it.", "The gradients are those of the magnetic state, whose order, uneven filling of the orbitals or slight distortion can give a site a gradient or an asymmetry that the structure's symmetry forbids. Where it makes a site's atoms differ, the largest is given. An NQR line leaves out the hyperfine field of that order, which would split it.", "The remaining notes are on the crystal's structure and ground state.", "In our tests on five chlorides and bromides, the gap in r²SCAN with a U was up to 1.5 eV too narrow.", "r²SCAN+U+rVV10 can choose the wrong magnetic order, or give one to a crystal that really has none."], "caution": "Some of these results are doubtful; see the notes after them.", "values": {"sites": {"Tl": {"Vzz_1e21_V_per_m2": -18.6, "asymmetry": 0.95}, "Ag": {"Vzz_1e21_V_per_m2": 4.42, "asymmetry": 0.97}, "Cr": {"Vzz_1e21_V_per_m2": -2.85, "asymmetry": 0.11, "isotope": "53Cr", "quadrupole_coupling_size_MHz": 10.3, "highest_NQR_line_MHz": 5.18}, "Cl1": {"Vzz_1e21_V_per_m2": 19.4, "asymmetry": 0.36, "Vzz_axis": "towards a neighbouring Tl", "isotope": "35Cl", "quadrupole_coupling_size_MHz": 38.3, "highest_NQR_line_MHz": 19.6}, "Cl2": {"Vzz_1e21_V_per_m2": 14.8, "asymmetry": 0.53, "Vzz_axis": "towards a neighbouring Cr", "isotope": "35Cl", "quadrupole_coupling_size_MHz": 29.2, "highest_NQR_line_MHz": 15.3}, "Cl3": {"Vzz_1e21_V_per_m2": -14.6, "asymmetry": 0.31, "Vzz_axis": "at 87° to its shortest bond (to Cr)", "isotope": "35Cl", "quadrupole_coupling_size_MHz": 28.9, "highest_NQR_line_MHz": 14.7}}}, "structure": {"cell": {"a": 5.956, "b": 7.61, "c": 6.233, "beta": 93.16}, "sites": [["Tl", "1a", 0, 0, 0], ["Ag", "2l", 0.5, 0.2632, 0.5], ["Cr", "1b", 0, 0.5, 0], ["Cl", "2m", 0.2554, 0, 0.3366], ["Cl", "2n", 0.2305, 0.5, 0.3176], ["Cl", "4o", 0.2274, 0.2771, 0.8539]], "relaxed_in": "r²SCAN+U+rVV10 (U = 1 eV on Cr)", "starting_structure": "a calculated one from the Alexandria database"}, "ground_state": {"method": "r²SCAN+U+rVV10", "program": "dft", "energy_above_hull_meV_per_atom": 30, "magnetic_order": "antiferromagnetic", "kind_of_order_is_decided_in_this_method": false}, "notes_on_the_results": {"notes": ["By Löwdin's projections, Cl1's p orbital along the axis of Vzz holds 1.60 electrons, and the two across it 1.92 each on average; Cl2's p orbital along the axis of Vzz holds 1.69 electrons, and the two across it 1.92 each on average; Cl3's p orbital along the axis of Vzz holds 1.95 electrons, and the two across it 1.73 each on average. These counts move charge from anions to cations, so they compare only between sites with like neighbours, and to about 0.03 electron. In our tests such counts followed large changes of a gradient, but not always those of about 10%.", "Where the asymmetry is near 1, Vzz's sign and axis say little.", "The remaining notes are on the crystal's structure and ground state.", "The crystal's strongest bonds, judged by their lengths, formed layers before its relaxation, and now form a three-dimensional network.", "The magnetic order is undecided, since the lowest states are too close to rank with confidence.", "The gap depends on the order: in r²SCAN+U+rVV10 and on the same k-points, another state, with a net moment of 3.0 μB per formula unit, has a gap that is 0.24 eV narrower."]}, "run_times": {"this_property": ["r²SCAN+U+rVV10 single point with electric field gradients (24 atoms, 72 k-points, spin-polarised): 60 s on 16 vCPUs (Intel Xeon).", "r²SCAN+U+rVV10 single point (24 atoms, 72 k-points, spin-polarised): 98 s on 16 vCPUs (Intel Xeon).", "Together these used 42 vCPU-minutes."]}}